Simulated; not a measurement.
{"what": "the Si 2p, Hf 4f and O 1s XPS lines at a defect", "defect": "a vacancy of O", "place": "0.5 Å into the amorphous SiO₂ from interface 2, the first interface of SiO₂ with HfO₂", "stack": "HfO₂/SiO₂ on Si(001)", "series": ["XPS lines: the O vacancy in a stack of HfO₂/SiO₂ on Si(001), by its depth at interface 2, the first interface of SiO₂ with HfO₂"], "model": "The clean cell has 289 atoms and is 10.9 × 10.9 Å in the plane. It repeats 16 Å of Si, 6 Å of amorphous SiO₂, 10 Å of amorphous HfO₂ and 6 Å of amorphous SiO₂, with no vacuum. The cell is a periodic stack of 16 Å of Si(001), at its own r²SCAN lattice in the plane, and 10 Å of amorphous HfO₂, of about 9.5 g/cm³, with 6 Å of amorphous SiO₂ between them on each side. The channel's two faces have 24 Si–O and 4 Si–H bonds, and 2 Si–Si between their own atoms. The film has just enough oxygen to close every shell. The learned potentials NEP89 and PET-MAD melted the film and cooled it over about 160 ps, with restraints that kept the faces' chosen bonds, the layers and a small dipole, and kept it from crystallising. It was chosen from several such quenches for a clean gap and a weak field in the channel, in r²SCAN. r²SCAN made and undid 24 defects in it, to let it settle, and relaxed its atoms and its period. A real interface has many local structures, and this is only one model.", "method": "XPS binding energies by ΔSCF in VASP 6.6.1, with plane waves to 420 eV and PAW potentials, in the screened hybrid HSE06, the meta-GGA r²SCAN and the GGA PBEsol, each self-consistent. A binding energy is the total energy with one core electron taken from one atom, less the ground state's, with the atoms held. The valence electrons relax about the hole. The hole is spherical and has no spin, and the other core electrons are frozen, so there are no multiplets, spin–orbit splittings, satellites or widths. The structures were relaxed beforehand in our DFT code's HSE06. The runs have the one k-point (¼, ¼, ¼). The electron leaves the cell, and the hole's periodic images are removed by this study's own solution of Komsa and Pasquarello's model, with the layers' calculated optical permittivities. That leaves a lone hole at its nearest interface, with the thick layer on each side going on for ever, and with any layer of under 8.5 Å between them as it is. No layer has free carriers. The defect has the lowest form that a search found near its site, from starts that were built by rule or proposed by learned potentials. It's named as it was built, and its bonds show what it became. Only a few of the added and near atoms have a hole. Most near ones were picked for a bond to an added atom or for the largest change of their potential in our DFT code, so they aren't typical. Each charge has the spin that a search for lower electronic states found in our DFT code, and keeps it with the hole. Of the charges that stayed at the defect, those given are up to three that HSE06 has lowest as the Fermi level crosses the gap of Si, with the one at its top, and the neutral one of a bare O vacancy. None under −4 was tried, and those over +4 only for some impurities and added protons. The defect's own images are removed by that model too, with static permittivities, and its cell is lined up with the clean stack at the far atoms. The PAW files are H, Hf_sv_GW, O and Si_GW. VASP's warning from BRMIX comes once, as a charged cell's run starts from neutral atoms' densities, and is harmless there. Where mixing didn't settle, a run went on by direct minimisation, and any error from FEXCP is that first try's.", "known_errors": "Against measurements, this study's HSE06 values (r²SCAN's at metals) were off on average by 0.32 eV (28.4%) in 55 shifts of atoms at interfaces or defects (with the right sign in 50 of the 51 of 0.3 eV or more), 0.33 eV (12.1%) in 16 shifts between layers (with the right sign in 16 of the 16 of 0.3 eV or more) and 0.42 eV (42% of a typical shift of 1 eV) in 38 lines counted from another element's or from a metal's Fermi level. Our marks are 25% with nine right signs in ten for each of the first two groups, and 0.5 eV for the third. By those, the first misses. Without GeO₂'s values, whose miss led us to change Ge's PAW file, the first group was 0.29 eV (26.6%) off, and the first misses. 49 more measured values have no calculated one. A measured peak's assignment to a bonding is itself often inferred, and some were measured on another shell, as Ga's and Ge's 3d. Of the shifts in the first two groups, Si's 36 were 0.20 eV (10.8%) off; O's 12 were 0.50 eV (32.1%) off. As a test of the frozen core, HSE06's shifts between gas molecules were set against all-electron ΔSCF in PySCF: Si 2p was, on average over 5 shifts, 0.26 eV (12%) too large; Hf 4f was, on average over 3 shifts, 0.29 eV (21%) too large; O 1s was, on average over 15 shifts, 0.02 eV (1%) off. In r²SCAN, a cell of twice the area moved six shifts in three clean stacks by up to 0.04 eV (4% of a shift of 1 eV), and a 4 × 4 mesh of k-points by up to 0.01. A shift between two layers includes this model's interface dipole. Its error can only be judged from the band offsets, which have the functional's own error too. In our DFT code's HSE06 its barrier for holes from Si into amorphous SiO₂, as a mean over its interfaces, is 0.61 eV (14%) under the median of 4 laboratories' measurements. In our DFT code's HSE06 its barrier for holes from amorphous HfO₂ into amorphous SiO₂, as a mean over its interfaces, is 0.54 eV (53%) under the median of 2 laboratories' measurements. Over this study's defects the size checks average 0.02, 0.03 and 0.07 eV at charges 0, ±1 and ±2 (about 9, 3 and 6% of the initial-state changes), though far-reaching forms have none. At ±3 and ±4, where few have one, the correction for the defect's images averages 0.4 eV (25%). No higher charge has one, so those are the least sure. ", "notes": ["With the defect in charge +2, the defect has rebonded, and left the site at which it was built; 5 bonds beyond the defect's own atoms have formed or broken, so the changes include a rearrangement of the stack.", "A hole and its periodic images can pull an empty level under the filled ones, and the lowest state then has electrons in that level, which sudden photoemission need not put there. Where that happened or was likely, or the run didn't settle, the value is instead that of the state which direct minimisation reaches from the ground state's orbitals, with no empty bands, of which VASP warns. That is so in HSE06, r²SCAN and PBEsol for Hf283 in the clean stack, Hf176 in the clean stack, Hf136 in the clean stack, Hf140 in the clean stack, O164 in charge 0 and O252 in charge 0, and in PBEsol for O212 in the clean stack, O142 in the clean stack and O164 in the clean stack, and in r²SCAN and PBEsol for O247 in the clean stack and O252 in the clean stack, and in HSE06 and r²SCAN for O164 in charge +2 and O252 in charge +2.", "No value is given where a run didn't converge or gave no result. That is so in HSE06 for Si282 in charge +2, and in r²SCAN and PBEsol for Hf140 in charge +2, and in HSE06, r²SCAN and PBEsol for Hf140 in charge 0.", "No value is given where the hole pulls an empty level under the filled ones, and draws electrons into it, which sudden photoemission need not do. That is so in r²SCAN and PBEsol for Si282 in charge +2, and in PBEsol for O164 in charge +2 and O252 in charge +2.", "No value is given where it wasn't run, as r²SCAN's hole had drawn electrons into an empty level. That is so in HSE06 for Hf140 in charge +2."], "conventions": "A shift is positive where the binding energy is higher, and counts from a layer's mean line in the clean stack: Si 2p from that of the Si, Hf 4f from that of the amorphous HfO₂ and O 1s from that of the amorphous SiO₂ between interfaces 1 and 2. A mean line is that of the layer's regular inner atoms, with their mean initial state and the mean screening of up to three of them. A shift's initial-state part is that of the core's Kohn–Sham level in the ground state, and its final-state part is the rest, which comes from how the hole is screened. Each binding energy is calculated as a difference from the same line in a gas, and put on an absolute scale by the measured Si 2p at 107.3 eV in SiH₄ (as given in Ozaki, arXiv:1607.05544, 2016) and O 1s at 539.9 eV in H₂O (as given in Huang, J. Chem. Theory Comput., 20, 7990, 2024). A shift uses no measured value. The valence edge of Si is its bulk's, at the layer's middle in the clean stack, in each functional's own bands, and a crystal's includes spin–orbit coupling. Its distance from this cell's last filled level is our DFT code's, with r²SCAN's for PBEsol. A measurement from the Fermi level is higher by that level's height over the edge. An IAO charge is an atom's charge in our DFT code's intrinsic atomic orbitals, in HSE06, without the hole. Atoms keep their numbers in the clean stack. A depth counts from the plane that divides two layers, which an interface's own atoms can lie on either side of. Interface 1 is the upper (001) face of Si under SiO₂. Interface 2 is the first interface of SiO₂ with HfO₂. Interface 3 is the second interface of SiO₂ with HfO₂. Interface 4 is the lower (001) face of Si under SiO₂. Added atoms follow the last. A change is an atom's binding energy with the defect, less its own in the clean stack. Places in Å count from the defect's centre, with z across the layers. In the model of the images the defect is three Gaussian charges of either sign, at that centre and 4 Å above and below it, which add up to its own and are fitted to the far atoms' levels. A size check is what a cell of twice the area, relaxed again, would add to a line's initial-state part, going by the potential at that atom in our DFT code's HSE06. The values don't include it.", "mean_lines_of_the_clean_stack": [{"line": "Si 2p", "layer": "Si", "inner_atoms": 64, "of_which_a_hole_counts_in_the_mean": 1, "shift_eV": "the zero", "Si 2p binding energy from the valence edge of Si, eV": {"HSE06": 99.13, "r²SCAN": 99.28, "PBEsol": 99.59}, "standard_deviation_of_their_initial_state_shifts_in_PBEsol_eV": 0.07, "slope_of_the_layer's_initial_state_shifts_along_z_in_PBEsol_eV_per_nm": 0.03, "part of the line that is screening by the other layers, in the continuum model, eV": 0.02}, {"line": "Si 2p", "layer": "amorphous SiO₂ between interfaces 1 and 2", "inner_atoms": 9, "of_which_a_hole_counts_in_the_mean": 3, "shift_eV": {"HSE06": 3.74, "r²SCAN": 3.83, "PBEsol": 3.45}, "Si 2p binding energy from the valence edge of Si, eV": {"HSE06": 102.87, "r²SCAN": 103.11, "PBEsol": 103.04}, "standard_deviation_of_their_initial_state_shifts_in_PBEsol_eV": 0.21, "slope_of_the_layer's_initial_state_shifts_along_z_in_PBEsol_eV_per_nm": -0.34, "part of the line that is screening by the other layers, in the continuum model, eV": -0.54}, {"line": "O 1s", "layer": "amorphous SiO₂ between interfaces 1 and 2", "inner_atoms": 14, "of_which_a_hole_counts_in_the_mean": 3, "shift_eV": "the zero", "O 1s binding energy from the valence edge of Si, eV": {"HSE06": 531.96, "r²SCAN": 532.28, "PBEsol": 532.44}, "standard_deviation_of_their_initial_state_shifts_in_PBEsol_eV": 0.16, "slope_of_the_layer's_initial_state_shifts_along_z_in_PBEsol_eV_per_nm": -0.34, "part of the line that is screening by the other layers, in the continuum model, eV": -0.54}, {"line": "Hf 4f", "layer": "amorphous HfO₂", "inner_atoms": 13, "of_which_a_hole_counts_in_the_mean": 3, "shift_eV": "the zero", "Hf 4f binding energy from the valence edge of Si, less that of gaseous HfF₄ from the vacuum, eV": {"HSE06": -8.32, "r²SCAN": -8.02, "PBEsol": -7.92}, "standard_deviation_of_their_initial_state_shifts_in_PBEsol_eV": 0.19, "slope_of_the_layer's_initial_state_shifts_along_z_in_PBEsol_eV_per_nm": 0.02, "part of the line that is screening by the other layers, in the continuum model, eV": 0.01}, {"line": "O 1s", "layer": "amorphous HfO₂", "inner_atoms": 27, "of_which_a_hole_counts_in_the_mean": 3, "shift_eV": {"HSE06": -1.33, "r²SCAN": -1.4, "PBEsol": -1.32}, "O 1s binding energy from the valence edge of Si, eV": {"HSE06": 530.63, "r²SCAN": 530.88, "PBEsol": 531.12}, "standard_deviation_of_their_initial_state_shifts_in_PBEsol_eV": 0.23, "slope_of_the_layer's_initial_state_shifts_along_z_in_PBEsol_eV_per_nm": 0.02, "part of the line that is screening by the other layers, in the continuum model, eV": 0.01}, {"line": "Si 2p", "layer": "amorphous SiO₂ between interfaces 3 and 4", "inner_atoms": 8, "of_which_a_hole_counts_in_the_mean": 3, "shift_eV": {"HSE06": 3.92, "r²SCAN": 4.01, "PBEsol": 3.61}, "Si 2p binding energy from the valence edge of Si, eV": {"HSE06": 103.06, "r²SCAN": 103.29, "PBEsol": 103.2}, "standard_deviation_of_their_initial_state_shifts_in_PBEsol_eV": 0.54, "slope_of_the_layer's_initial_state_shifts_along_z_in_PBEsol_eV_per_nm": -0.11, "part of the line that is screening by the other layers, in the continuum model, eV": -0.56}, {"line": "O 1s", "layer": "amorphous SiO₂ between interfaces 3 and 4", "inner_atoms": 16, "of_which_a_hole_counts_in_the_mean": 3, "shift_eV": {"HSE06": 0.06, "r²SCAN": 0.05, "PBEsol": 0.03}, "O 1s binding energy from the valence edge of Si, eV": {"HSE06": 532.02, "r²SCAN": 532.33, "PBEsol": 532.47}, "standard_deviation_of_their_initial_state_shifts_in_PBEsol_eV": 0.33, "slope_of_the_layer's_initial_state_shifts_along_z_in_PBEsol_eV_per_nm": -0.11, "part of the line that is screening by the other layers, in the continuum model, eV": -0.53}], "the_same_atoms_in_the_clean_stack": [{"atom": "Si282", "place": "1.2 Å into the amorphous SiO₂ from interface 2", "bonds_angstrom": {"O190": 1.606, "O169": 1.621, "O139": 1.63, "O127": 1.634}, "iao_charge": 1.77, "Si 2p shift, eV": {"HSE06": 3.52, "r²SCAN": 3.59, "PBEsol": 3.21}, "parts_of_PBEsol's_shift_eV": {"initial_state": 1.26, "final_state": 1.95}}, {"atom": "Hf140", "place": "0.7 Å into the amorphous SiO₂ from interface 2", "bonds_angstrom": {"O201": 1.958, "O252": 2.011, "O173": 2.015, "O286": 2.029, "O139": 2.181}, "iao_charge": 1.69, "Hf 4f shift, eV": {"HSE06": 0.68, "r²SCAN": 0.65, "PBEsol": 0.65}, "parts_of_PBEsol's_shift_eV": {"initial_state": 0.38, "final_state": 0.27}}, {"atom": "O164", "place": "0.4 Å into the amorphous SiO₂ from interface 2", "bonds_angstrom": {"Si138": 1.606, "Hf182": 1.985}, "bond_angles_degrees": [145], "iao_charge": -0.86, "O 1s shift, eV": {"HSE06": -1.27, "r²SCAN": -1.3, "PBEsol": -1.25}, "parts_of_PBEsol's_shift_eV": {"initial_state": -0.68, "final_state": -0.57}}, {"atom": "O252", "place": "at interface 2", "bonds_angstrom": {"Si269": 1.675, "Hf140": 2.011, "Hf230": 2.329}, "bond_angles_degrees": [95, 101, 127], "iao_charge": -0.84, "O 1s shift, eV": {"HSE06": -0.2, "r²SCAN": -0.27, "PBEsol": -0.25}, "parts_of_PBEsol's_shift_eV": {"initial_state": 0.42, "final_state": -0.67}}], "with_the_defect": [{"charge": "+2", "net_spin_moment_mu_B": 0, "Fermi levels at which our DFT code's HSE06 has it lowest of the charges that stayed at the defect, in eV over the valence edge of Si where that layer comes nearest, in a gap of 1.13 eV": [0.0, 0.91], "place": "0.5 Å into the amorphous SiO₂ from interface 2", "new_bonds_angstrom": {"O130–Si282": 1.67, "Hf140–O164": 2.27, "O165–Hf274": 2.35, "Hf239–O286": 2.3}, "broken_bonds_angstrom": {"O130–Hf144": 3.65, "Hf136–O165": 2.86, "Hf168–O196": 3.02}, "atoms_with_a_hole": [{"atom": "Si282", "which": "1.9 Å from the defect's centre", "place": "0.8 Å into the amorphous SiO₂ from interface 2", "bonds_angstrom": {"O190": 1.6, "O127": 1.63, "O169": 1.638, "O130": 1.665}, "iao_charge": 1.76, "size_check_eV": -0.05}, {"atom": "Hf140", "which": "2.9 Å from the defect's centre", "place": "0.9 Å into the amorphous SiO₂ from interface 2", "bonds_angstrom": {"O201": 1.961, "O173": 2.017, "O252": 2.031, "O286": 2.034, "O164": 2.267}, "iao_charge": 1.71, "size_check_eV": 0.0}, {"atom": "O164", "which": "4.7 Å from the defect's centre", "place": "0.4 Å into the amorphous SiO₂ from interface 2", "bonds_angstrom": {"Si138": 1.668, "Hf182": 2.106, "Hf140": 2.267}, "bond_angles_degrees": [91, 103, 166], "iao_charge": -0.86, "O 1s shift, eV": {"HSE06": 0.22, "r²SCAN": 0.14}, "change_eV": {"HSE06": 1.49, "r²SCAN": 1.44}, "size_check_eV": 0.12}, {"atom": "O252", "which": "1.9 Å from the defect's centre", "place": "0.3 Å into the amorphous SiO₂ from interface 2", "bonds_angstrom": {"Si269": 1.724, "Hf140": 2.031, "Hf230": 2.175}, "bond_angles_degrees": [93, 129, 138], "iao_charge": -0.8, "O 1s shift, eV": {"HSE06": 1.13, "r²SCAN": 1.03}, "change_eV": {"HSE06": 1.33, "r²SCAN": 1.3}, "size_check_eV": 0.02}], "near_atoms_angstrom": {"O130": [-0.26, -1.0, 1.11], "Si282": [-0.13, -1.9, -0.28], "O252": [1.02, 1.65, 0.17], "O169": [-0.43, -1.07, -1.66], "Hf230": [1.16, 0.25, 1.83], "O173": [-2.02, 1.55, 0.13], "O249": [2.56, -0.24, 0.31], "Si269": [2.58, 1.23, -0.43], "Hf140": [-0.54, 2.82, -0.39], "O277": [-0.51, 0.99, 2.71], "O190": [1.29, -2.63, -0.24], "O127": [-1.39, -2.91, -0.06], "O143": [-3.14, -0.88, 0.03], "Si135": [-3.27, 0.62, 0.65], "O242": [2.72, 1.24, -2.0], "Si271": [-2.72, -2.33, 0.62], "O158": [2.09, -1.65, 2.49], "O164": [0.7, 4.65, 0.1]}, "PBEsol's initial-state changes of the near atoms' lines, with no hole, eV": {"O130 1s": 0.81, "Si282 2p": 0.42, "O252 1s": 1.33, "O169 1s": 0.48, "Hf230 4f": 0.66, "O173 1s": 0.74, "O249 1s": 0.56, "Si269 2p": 0.8, "Hf140 4f": 0.89, "O277 1s": 0.37, "O190 1s": 0.31, "O127 1s": 0.28, "O143 1s": 0.46, "Si135 2p": 0.78, "O242 1s": 0.49, "Si271 2p": 0.31, "O158 1s": 0.67}}, {"charge": "0", "net_spin_moment_mu_B": 0, "Fermi levels at which our DFT code's HSE06 has it lowest of the charges that stayed at the defect, in eV over the valence edge of Si where that layer comes nearest, in a gap of 1.13 eV": [0.91, 1.13], "place": "0.5 Å into the amorphous SiO₂ from interface 2", "new_bonds_angstrom": {"Hf140–O164": 2.28, "Hf239–O286": 2.29}, "atoms_with_a_hole": [{"atom": "Si282", "which": "1.5 Å from the defect's centre", "place": "0.9 Å into the amorphous SiO₂ from interface 2", "bonds_angstrom": {"O190": 1.663, "O169": 1.678, "O127": 1.692, "Hf230": 2.749}, "iao_charge": 1.05, "Si 2p shift, eV": {"HSE06": 1.59, "r²SCAN": 1.63, "PBEsol": 1.45}, "parts_of_PBEsol's_shift_eV": {"initial_state": 0.02, "final_state": 1.43}, "change_eV": {"HSE06": -1.93, "r²SCAN": -1.96, "PBEsol": -1.76}, "parts_of_PBEsol's_change_eV": {"initial_state": -1.23, "final_state": -0.53}, "size_check_eV": -0.06}, {"atom": "Hf140", "which": "2.8 Å from the defect's centre", "place": "0.8 Å into the amorphous SiO₂ from interface 2", "bonds_angstrom": {"O201": 1.972, "O252": 1.988, "O173": 2.035, "O286": 2.045, "O164": 2.279}, "iao_charge": 1.7, "size_check_eV": 0.02}, {"atom": "O164", "which": "4.7 Å from the defect's centre", "place": "0.4 Å into the amorphous SiO₂ from interface 2", "bonds_angstrom": {"Si138": 1.657, "Hf182": 2.112, "Hf140": 2.279}, "bond_angles_degrees": [91, 101, 167], "iao_charge": -0.87, "O 1s shift, eV": {"HSE06": -0.11, "r²SCAN": -0.19, "PBEsol": -0.18}, "parts_of_PBEsol's_shift_eV": {"initial_state": 0.5, "final_state": -0.68}, "change_eV": {"HSE06": 1.16, "r²SCAN": 1.11, "PBEsol": 1.07}, "parts_of_PBEsol's_change_eV": {"initial_state": 1.18, "final_state": -0.11}, "size_check_eV": 0.07}, {"atom": "O252", "which": "2.0 Å from the defect's centre", "place": "0.3 Å into the amorphous SiO₂ from interface 2", "bonds_angstrom": {"Si269": 1.693, "Hf140": 1.988, "Hf230": 2.32}, "bond_angles_degrees": [93, 126, 140], "iao_charge": -0.8, "O 1s shift, eV": {"HSE06": 0.23, "r²SCAN": 0.16, "PBEsol": 0.19}, "parts_of_PBEsol's_shift_eV": {"initial_state": 0.97, "final_state": -0.78}, "change_eV": {"HSE06": 0.43, "r²SCAN": 0.43, "PBEsol": 0.43}, "parts_of_PBEsol's_change_eV": {"initial_state": 0.54, "final_state": -0.11}, "size_check_eV": -0.03}], "near_atoms_angstrom": {"Si282": [0.09, -1.48, -0.44], "O252": [1.08, 1.64, 0.21], "Hf230": [1.04, -0.1, 1.74], "O169": [-0.39, -0.97, -1.96], "O173": [-2.03, 1.6, 0.23], "O277": [-0.56, 0.89, 2.53], "O249": [2.78, -0.18, 0.46], "Hf140": [-0.46, 2.77, -0.32], "O127": [-1.12, -2.6, -0.03], "O190": [1.46, -2.43, -0.5], "Si269": [2.63, 1.23, -0.34], "O130": [0.04, -1.71, 2.38], "O143": [-3.09, -0.85, 0.12], "Si135": [-3.28, 0.63, 0.72], "Si271": [-2.5, -2.26, 0.68], "O242": [2.72, 1.13, -1.94], "Si160": [-0.94, -1.83, -3.22], "O164": [0.75, 4.65, 0.12]}, "PBEsol's initial-state changes of the near atoms' lines, with no hole, eV": {"Si282 2p": -1.23, "O252 1s": 0.54, "Hf230 4f": -0.25, "O169 1s": -0.49, "O173 1s": 0.35, "O277 1s": 0.0, "O249 1s": -0.07, "Hf140 4f": 0.41, "O127 1s": -0.55, "O190 1s": -0.45, "Si269 2p": 0.16, "O130 1s": 0.11, "O143 1s": -0.07, "Si135 2p": 0.32, "Si271 2p": -0.19, "O242 1s": -0.03, "Si160 2p": -0.18}}], "agreement_of_the_functionals_on_the_changes": {"margin": 0.1, "all methods": {"on_each_atom's_sign": {"agree": 5, "disagree": 0}, "on_each_pair's_order": {"agree": 10, "disagree": 0}}, "r²SCAN against HSE06": {"on_each_atom's_sign": {"agree": 5, "disagree": 0}, "on_each_pair's_order": {"agree": 10, "disagree": 0}, "mean_difference": -0.032, "mean_absolute_difference_as_percent_of_the_mean_size": 2.5, "mean_absolute_difference_in_changes_between_atoms_as_percent_of_their_mean_size": 1.6}, "PBEsol against HSE06": {"on_each_atom's_sign": {"agree": 3, "disagree": 0}, "on_each_pair's_order": {"agree": 3, "disagree": 0}, "mean_difference": 0.0267, "mean_absolute_difference_as_percent_of_the_mean_size": 7.4, "mean_absolute_difference_in_changes_between_atoms_as_percent_of_their_mean_size": 8.4}}, "median minutes for one hole on 32 CPUs, with each functional starting from the last one's orbitals": {"PBEsol": 8.6, "r²SCAN": 9.8, "HSE06": 82.0}, "run_times": ["single points of the ground state in VASP, in PBEsol, then r²SCAN, then HSE06, 3 runs (288 to 289 atoms): 4,822 to 6,412 s each on 32 vCPUs (AMD EPYC, Intel Xeon).", "single points with a core hole in VASP, in PBEsol, then r²SCAN, then HSE06, 25 runs (288 to 289 atoms): 4,024 to 15,702 s each on 32 vCPUs (AMD EPYC, Intel Xeon).", "single points with a core hole and no empty bands in VASP, from PBEsol's ground state, in PBEsol, then r²SCAN, then HSE06, 8 runs (288 to 289 atoms): 18,888 to 35,576 s each on 32 vCPUs (AMD EPYC, Intel Xeon).", "single points with a core hole and no empty bands in VASP, from PBEsol's ground state, in PBEsol, 3 runs (289 atoms): 445 to 614 s each on 32 vCPUs (AMD EPYC).", "single points with a core hole and no empty bands in VASP, from PBEsol's ground state, in PBEsol, then r²SCAN, 6 runs (288 to 289 atoms): 1,065 to 3,851 s each on 32 vCPUs (AMD EPYC, Intel Xeon).", "single points with a core hole in VASP, in PBEsol, then r²SCAN (288 atoms): 4,767 s on 32 vCPUs (AMD EPYC)."]}